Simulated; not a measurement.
{"material": "Ti₂N on β-Ga₂O₃(001)", "family": "contacts to zinc oxide and gallium oxide", "design": {"semiconductor": "beta-Ga2O3", "face": "(001)", "contact": "Ti2N"}, "name": "Ti₂N on β-Ga₂O₃(001)", "semiconductor": "beta-Ga2O3", "semiconductor_face": "(001)", "contact": "Ti2N", "contact_structure": "relaxed from COD 1100031", "contact_space_group": "P4_2/mnm", "spin": "none, so any magnetic order is left out", "terminating_element": null, "segregated_element": null, "method": "Periodic cells of alternating semiconductor and contact, each with two interfaces and its own orientation of the contact, which takes the strain. The learned potential PET-MAD chose each cell's endings and arrangement. The DFT code then relaxed all but the semiconductor's middle in r²SCAN (PAW, 480 eV). A barrier joins r²SCAN's Fermi level to the bulk's HSE06 band edges through the electrostatic potential in that middle. It and the interface energy are means of the cell's two interfaces. The interface energy is against the bulk semiconductor and the strained contact, whose strain energy is the learned potential's, at the chemical potentials given, which are in the middle of any range that is left free, and against the pure element for any added atoms. That with no reservoir has each cell at the potentials that favour it least, of those that the two crystals allow. A relaxation has settled once its forces are under 0.12 eV/Å and the next step promises under 0.03 eV, or once they are under 0.35 eV/Å and two steps have gained under 0.03 eV.", "check_against_measurements": {"summary": "This method failed its comparison with measurements on such contacts. Against published electron barriers of 28 contacts on ZnO and β-Ga₂O₃, it was 0.57 eV off (root mean square), and 0.28 eV too low on average. The difference between two contacts was 0.75 eV off, which is worse than the 0.25 eV of predicting none, as it makes barriers vary with the metal far more than measured ones do. Compounds and interface energies are unchecked. That comparison came before the search was made to favour stoichiometric faces, and a rerun of most of its cases was still worse than predicting none. The calculated gaps of ZnO and β-Ga₂O₃ are only 2.50 and 4.19 eV, against a measured 3.35 (as quoted in Allen's thesis, University of Canterbury, 2008) and 4.88 (as quoted by Mock et al., Physical Review B 96, 245205, 2017), so hole barriers are probably too low. So these values are this method's, and aren't known to be a real contact's.", "properties": {}}, "notes": ["every interface is clean and at 0 K; the search lets the outer 3 to 4 Å of each crystal mix, which for a reactive metal can take up most or all of the contact, as that may be only 11 Å thick", "the search is short and can miss the lowest arrangement, and the barriers have no image lowering or band bending", "the k-mesh is shifted to leave out the zone's centre, so states at a band's very edge aren't sampled; a negative barrier means that the Fermi level lies in the band, and its size is rough", "in choosing the cells, any more or less O than a stoichiometric face has was priced at whichever end of the semiconductor's range of chemical potentials favours it least"], "caution": "Some of these results are doubtful; see the notes after them.", "electron_barrier_eV": -0.12, "hole_barrier_eV": 4.3, "hse06_band_gap_eV": 4.19, "interface_energy_J_per_m2": -1.68, "interface_energy_with_no_reservoir_J_per_m2": 1.33, "values_are": "means over the cells", "cells_without_a_result": 0, "barrier_standard_error_eV": 0.27, "barrier_standard_error_is": "from the 0.27 eV by which such a contact's cells usually scatter", "chemical_potentials_against_the_elements_eV": {"Ga": -2.61, "O": -1.74, "Ti": -1.1, "N": -2.2}, "cells": [{"contact_face": "(100)", "contact_strains_percent": [6.0, -5.8], "area_angstrom2": 74.5, "formula": "Ga64N26O107Ti60", "electron_barrier_eV": -0.12, "hole_barrier_eV": 4.3, "interface_energy_J_per_m2": -1.68, "rough_electron_barriers_at_the_semiconductors_upper_and_lower_faces_from_the_field_in_its_middle_eV": [0.11, -0.35], "k_mesh": [4, 2, 1], "largest_force_eV_per_angstrom": 0.142, "relaxation_settled": true, "thickest_mixed_layer_angstrom": 0.5, "contact_atoms": 86, "contact_atoms_over_3.6_angstrom_from_the_semiconductors": 47, "structure_from_the_learned_potential": {"lattice_angstrom": [[6.077, 0.0, 0.0], [3.038, 12.256, 0.0], [3.206, 1.809, 38.498]], "species": ["Ti", "Ti", "Ti", "Ti", "Ti", "N", "N", "N", "N", "N", "N", "Ti", "Ti", "Ti", "Ti", "Ti", "O", "Ti", "Ti", "Ti", "Ti", "Ti", "O", "O", "O", "O", "O", "O", "O", "O", "Ga", "Ga", "O", "Ga", "O", "Ga", "O", "O", "Ga", "Ga", "Ga", "Ga", "O", "O", "O", "O", "O", "O", "O", "O", "Ga", "Ga", "Ga", "Ga", "O", "O", "O", "O", "Ga", "Ga", "Ga", "Ga", "O", "O", "O", "O", "O", "O", "O", "O", "Ga", "Ga", "Ga", "Ga", "O", "O", "O", "O", "Ga", "Ga", "Ga", "Ga", "O", "O", "O", "O", "O", "O", "O", "O", "Ga", "Ga", "Ga", "Ga", "O", "O", "O", "O", "Ga", "Ga", "Ga", "Ga", "O", "O", "O", "O", "O", "O", "O", "O", "Ga", "Ga", "Ga", "Ga", "O", "O", "O", "O", "Ga", "Ga", "Ga", "Ga", "O", "O", "O", "O", "O", "O", "O", "O", "Ga", "Ga", "Ga", "Ga", "O", "O", "O", "O", "Ga", "Ga", "Ga", "Ga", "O", "O", "O", "O", "O", "O", "O", "O", "Ga", "Ga", "Ga", "Ga", "O", "O", "O", "O", "Ga", "Ga", "Ga", "Ga", "O", "O", "O", "O", "O", "O", "O", "O", "Ga", "Ga", "Ga", "O", "O", "Ga", "Ga", "O", "Ga", "Ga", "O", "Ga", "O", "O", "O", "O", "O", "O", "O", "O", "O", "Ti", "Ti", "Ti", "Ti", "Ti", "O", "Ti", "Ti", "Ti", "Ti", "Ti", "N", "N", "N", "N", "N", "Ti", "Ti", "Ti", "Ti", "Ti", "Ti", "Ti", "Ti", "Ti", "Ti", "N", "N", "N", "N", "N", "Ti", "Ti", "Ti", "Ti", "Ti", "Ti", "Ti", "Ti", "Ti", "Ti", "N", "N", "N", "N", "N", "Ti", "Ti", "Ti", "Ti", "Ti", "Ti", "Ti", "Ti", "Ti", "Ti", "N", "N", "N", "N", "N", "Ti", "Ti", "Ti", "Ti", "Ti"], "cartesian_positions_angstrom": [[7.039, 10.695, -15.035], [4.673, 5.731, -14.965], [6.526, 3.258, -14.964], [2.79, 8.114, -14.899], [2.155, 0.841, -14.926], [2.888, 10.072, -14.273], [4.046, 0.223, -14.124], [6.748, 5.155, -14.13], [2.508, 2.741, -14.129], [4.747, 7.621, -14.066], [6.312, 1.377, -14.07], [4.358, 2.096, -13.423], [6.551, 6.957, -13.301], [4.735, 9.528, -13.305], [2.58, 4.441, -13.193], [3.021, 11.798, -13.128], [2.208, 7.708, -12.837], [7.624, 9.507, -12.736], [5.678, 4.492, -12.579], [1.354, 1.95, -12.573], [6.154, 11.936, -12.468], [3.863, 6.786, -12.432], [4.118, 3.521, -11.92], [3.218, 10.121, -11.8], [6.006, 10.036, -11.737], [1.307, 3.811, -11.687], [5.612, 6.252, -11.464], [1.136, 0.353, -11.364], [4.256, 0.16, -10.8], [2.996, 6.166, -10.7], [3.063, 9.462, -10.104], [4.318, 3.25, -10.1], [7.585, 8.432, -10.066], [6.028, 9.407, -10.003], [4.525, 8.376, -9.925], [1.304, 3.316, -9.907], [5.875, 2.281, -9.914], [2.8, 2.285, -9.834], [5.94, 0.364, -9.835], [4.541, 6.481, -9.579], [1.653, 6.608, -9.447], [3.042, 0.463, -9.359], [2.996, 10.872, -8.938], [4.572, 4.654, -8.911], [6.004, 10.812, -8.837], [1.46, 4.744, -8.812], [6.085, 6.767, -8.295], [1.483, 0.599, -8.211], [4.53, 0.605, -8.123], [3.065, 6.732, -8.097], [4.534, 11.004, -7.415], [7.582, 11.0, -7.397], [6.084, 4.854, -7.407], [3.041, 4.86, -7.358], [7.588, 9.057, -7.268], [4.544, 9.072, -7.224], [6.102, 2.933, -7.208], [3.044, 2.943, -7.182], [6.063, 8.083, -6.846], [1.528, 1.919, -6.823], [4.577, 1.959, -6.806], [3.033, 8.108, -6.79], [6.06, 11.33, -6.282], [4.581, 5.216, -6.292], [3.027, 11.313, -6.292], [1.512, 5.237, -6.272], [3.035, 7.613, -5.058], [1.519, 1.474, -5.07], [6.074, 7.622, -5.094], [4.561, 1.487, -5.062], [6.076, 10.878, -4.484], [4.557, 4.751, -4.484], [3.038, 10.878, -4.484], [1.519, 4.751, -4.484], [3.038, 3.757, -4.196], [4.557, 9.885, -4.196], [6.076, 3.757, -4.196], [7.596, 9.885, -4.196], [3.038, 1.848, -3.866], [4.557, 7.976, -3.866], [6.076, 1.848, -3.866], [7.596, 7.976, -3.866], [6.076, 12.213, -3.178], [4.557, 6.085, -3.178], [3.038, 12.213, -3.178], [1.519, 6.085, -3.178], [3.038, 8.141, -2.462], [1.519, 2.013, -2.462], [6.076, 8.141, -2.462], [4.557, 2.013, -2.462], [3.038, 6.251, -1.775], [1.519, 0.123, -1.775], [6.076, 6.251, -1.775], [4.557, 0.123, -1.775], [3.038, 4.341, -1.445], [4.557, 10.469, -1.445], [6.076, 4.341, -1.445], [7.596, 10.469, -1.445], [3.038, 9.476, -1.156], [1.519, 3.348, -1.156], [6.076, 9.476, -1.156], [4.557, 3.348, -1.156], [3.038, 0.476, -0.616], [4.557, 6.604, -0.616], [6.076, 0.476, -0.616], [7.596, 6.604, -0.616], [3.038, 9.008, 0.616], [1.519, 2.88, 0.616], [6.076, 9.008, 0.616], [4.557, 2.88, 0.616], [3.038, 0.008, 1.156], [4.557, 6.136, 1.156], [6.076, 0.008, 1.156], [7.596, 6.136, 1.156], [3.038, 5.143, 1.445], [4.557, 11.271, 1.445], [6.076, 5.143, 1.445], [7.596, 11.271, 1.445], [3.038, 3.233, 1.775], [4.557, 9.361, 1.775], [6.076, 3.233, 1.775], [7.596, 9.361, 1.775], [3.038, 1.343, 2.462], [4.557, 7.471, 2.462], [6.076, 1.343, 2.462], [7.596, 7.471, 2.462], [3.038, 9.527, 3.178], [1.519, 3.399, 3.178], [6.076, 9.527, 3.178], [4.557, 3.399, 3.178], [3.038, 7.636, 3.866], [1.519, 1.509, 3.866], [6.076, 7.636, 3.866], [4.557, 1.509, 3.866], [3.038, 5.727, 4.196], [4.557, 11.855, 4.196], [6.076, 5.727, 4.196], [7.596, 11.855, 4.196], [3.038, 10.861, 4.484], [1.519, 4.734, 4.484], [6.076, 10.861, 4.484], [4.557, 4.734, 4.484], [3.042, 1.877, 5.052], [4.557, 8.01, 5.045], [6.075, 1.858, 5.095], [7.591, 7.996, 5.059], [3.051, 10.446, 6.27], [1.486, 4.238, 6.294], [6.099, 10.46, 6.292], [4.57, 4.233, 6.279], [3.047, 1.355, 6.775], [4.544, 7.563, 6.8], [6.081, 1.382, 6.844], [7.583, 7.562, 6.825], [3.03, 6.516, 7.111], [6.057, 6.55, 7.163], [1.534, 0.431, 7.237], [4.558, 0.433, 7.29], [3.033, 4.632, 7.34], [4.578, 10.73, 7.408], [6.066, 4.654, 7.419], [7.62, 10.722, 7.422], [3.012, 2.742, 8.094], [4.563, 8.888, 8.105], [7.656, 8.895, 8.124], [6.042, 2.679, 8.329], [3.106, 10.981, 8.799], [4.611, 4.733, 8.845], [1.456, 4.806, 8.912], [6.072, 10.874, 8.939], [3.127, 9.048, 9.424], [1.561, 2.953, 9.475], [4.401, 2.868, 9.471], [3.151, 7.139, 9.73], [6.202, 7.213, 9.842], [6.173, 9.143, 9.904], [4.679, 6.196, 9.926], [1.502, 1.107, 10.013], [6.067, 0.058, 10.021], [1.653, 6.227, 10.108], [4.5, 1.033, 10.161], [5.98, 12.226, 10.155], [3.007, 3.312, 10.697], [7.87, 9.552, 10.701], [4.46, 9.173, 10.884], [6.46, 3.308, 11.645], [4.724, 5.792, 11.746], [3.065, 11.792, 11.82], [5.832, 11.543, 11.881], [1.894, 6.04, 11.965], [6.401, 8.4, 12.322], [2.832, 9.868, 12.386], [2.166, 2.797, 12.472], [4.671, 7.712, 12.529], [6.434, 5.078, 12.626], [4.416, 0.056, 12.727], [3.83, 1.867, 12.897], [3.489, 5.184, 13.302], [6.144, 10.001, 13.412], [1.286, 0.025, 13.403], [5.542, 2.627, 13.416], [7.716, 7.495, 13.473], [1.29, 1.954, 14.127], [3.636, 6.924, 14.194], [5.374, 4.45, 14.202], [7.964, 9.346, 14.238], [6.188, 11.837, 14.363], [3.825, 8.814, 14.963], [3.247, 1.498, 14.972], [1.379, 3.871, 15.031], [5.592, 6.314, 15.069], [8.118, 11.178, 15.098], [2.567, 6.334, 15.934], [4.387, 3.865, 15.903], [5.025, 11.235, 15.963], [6.834, 8.764, 15.951], [6.244, 1.41, 15.872], [2.485, 4.48, 16.742], [4.315, 2.015, 16.75], [4.928, 9.378, 16.754], [6.733, 6.928, 16.77], [3.117, 11.836, 16.788], [6.652, 5.08, 17.576], [2.397, 2.628, 17.569], [3.026, 9.973, 17.592], [4.82, 7.545, 17.592], [4.238, 0.195, 17.605], [3.617, 5.091, 18.446], [5.448, 2.636, 18.442], [6.058, 9.986, 18.46], [7.865, 7.53, 18.473], [1.192, 0.192, 18.456], [3.714, 6.926, 19.298], [5.533, 4.481, 19.276], [6.14, 11.831, 19.288], [7.968, 9.373, 19.3], [1.279, 2.031, 19.292], [1.375, 3.873, 20.112], [3.179, 1.41, 20.143], [3.796, 8.764, 20.146], [5.631, 6.316, 20.137], [8.049, 11.217, 20.124], [2.603, 6.32, 20.998], [4.422, 3.863, 20.972], [5.001, 11.207, 20.968], [6.848, 8.784, 21.018], [6.205, 1.436, 20.987], [2.526, 4.47, 21.809], [4.298, 2.021, 21.835], [4.93, 9.395, 21.836], [6.764, 6.934, 21.838], [3.086, 11.832, 21.792], [6.707, 5.075, 22.63], [2.432, 2.659, 22.736], [3.013, 10.014, 22.73], [4.863, 7.556, 22.677], [4.226, 0.157, 22.622]]}, "structure_relaxed_in_r2scan": {"lattice_angstrom": [[6.077, 0.0, 0.0], [3.038, 12.256, 0.0], [3.204, 1.889, 38.456]], "species": ["Ti", "Ti", "Ti", "Ti", "Ti", "N", "N", "N", "N", "N", "N", "Ti", "Ti", "Ti", "Ti", "Ti", "O", "Ti", "Ti", "Ti", "Ti", "Ti", "O", "O", "O", "O", "O", "O", "O", "O", "Ga", "Ga", "O", "Ga", "O", "Ga", "O", "O", "Ga", "Ga", "Ga", "Ga", "O", "O", "O", "O", "O", "O", "O", "O", "Ga", "Ga", "Ga", "Ga", "O", "O", "O", "O", "Ga", "Ga", "Ga", "Ga", "O", "O", "O", "O", "O", "O", "O", "O", "Ga", "Ga", "Ga", "Ga", "O", "O", "O", "O", "Ga", "Ga", "Ga", "Ga", "O", "O", "O", "O", "O", "O", "O", "O", "Ga", "Ga", "Ga", "Ga", "O", "O", "O", "O", "Ga", "Ga", "Ga", "Ga", "O", "O", "O", "O", "O", "O", "O", "O", "Ga", "Ga", "Ga", "Ga", "O", "O", "O", "O", "Ga", "Ga", "Ga", "Ga", "O", "O", "O", "O", "O", "O", "O", "O", "Ga", "Ga", "Ga", "Ga", "O", "O", "O", "O", "Ga", "Ga", "Ga", "Ga", "O", "O", "O", "O", "O", "O", "O", "O", "Ga", "Ga", "Ga", "Ga", "O", "O", "O", "O", "Ga", "Ga", "Ga", "Ga", "O", "O", "O", "O", "O", "O", "O", "O", "Ga", "Ga", "Ga", "O", "O", "Ga", "Ga", "O", "Ga", "Ga", "O", "Ga", "O", "O", "O", "O", "O", "O", "O", "O", "O", "Ti", "Ti", "Ti", "Ti", "Ti", "O", "Ti", "Ti", "Ti", "Ti", "Ti", "N", "N", "N", "N", "N", "Ti", "Ti", "Ti", "Ti", "Ti", "Ti", "Ti", "Ti", "Ti", "Ti", "N", "N", "N", "N", "N", "Ti", "Ti", "Ti", "Ti", "Ti", "Ti", "Ti", "Ti", "Ti", "Ti", "N", "N", "N", "N", "N", "Ti", "Ti", "Ti", "Ti", "Ti", "Ti", "Ti", "Ti", "Ti", "Ti", "N", "N", "N", "N", "N", "Ti", "Ti", "Ti", "Ti", "Ti"], "cartesian_positions_angstrom": [[7.04, 10.658, -15.116], [4.696, 5.7, -15.086], [6.535, 3.215, -15.074], [2.843, 8.092, -14.978], [2.181, 0.814, -15.046], [2.875, 10.038, -14.314], [4.068, 0.183, -14.218], [6.722, 5.129, -14.176], [2.465, 2.706, -14.172], [4.727, 7.578, -14.141], [6.356, 1.301, -14.156], [4.382, 2.045, -13.482], [6.505, 6.99, -13.338], [4.776, 9.484, -13.35], [2.548, 4.452, -13.278], [2.957, 11.745, -13.09], [2.185, 7.698, -12.888], [7.612, 9.515, -12.806], [5.667, 4.461, -12.664], [1.283, 1.94, -12.621], [6.231, 11.95, -12.513], [3.803, 6.769, -12.486], [4.087, 3.52, -11.978], [3.206, 10.12, -11.806], [6.007, 10.091, -11.766], [1.281, 3.802, -11.73], [5.551, 6.17, -11.498], [1.13, 0.347, -11.396], [4.233, 0.087, -10.725], [3.006, 6.212, -10.69], [3.078, 9.452, -10.116], [4.328, 3.261, -10.158], [7.591, 8.452, -10.015], [6.043, 9.447, -10.046], [4.559, 8.386, -9.908], [1.314, 3.322, -9.945], [5.877, 2.281, -9.914], [2.815, 2.298, -9.824], [5.938, 0.347, -9.905], [4.604, 6.472, -9.676], [1.68, 6.623, -9.432], [3.055, 0.478, -9.317], [3.022, 10.875, -8.924], [4.571, 4.659, -8.919], [6.007, 10.798, -8.798], [1.472, 4.732, -8.805], [6.092, 6.742, -8.268], [1.509, 0.604, -8.162], [4.521, 0.603, -8.072], [3.058, 6.728, -8.071], [4.529, 11.005, -7.424], [7.578, 11.002, -7.397], [6.084, 4.862, -7.419], [3.048, 4.869, -7.38], [7.587, 9.063, -7.193], [4.537, 9.073, -7.154], [6.102, 2.943, -7.152], [3.049, 2.958, -7.121], [6.057, 8.071, -6.853], [1.534, 1.929, -6.822], [4.579, 1.964, -6.802], [3.029, 8.091, -6.789], [6.056, 11.33, -6.254], [4.581, 5.216, -6.277], [3.025, 11.319, -6.272], [1.515, 5.232, -6.257], [3.036, 7.624, -5.027], [1.52, 1.497, -5.04], [6.074, 7.636, -5.063], [4.562, 1.505, -5.031], [6.076, 10.878, -4.484], [4.557, 4.751, -4.484], [3.038, 10.878, -4.484], [1.519, 4.751, -4.484], [3.038, 3.757, -4.196], [4.557, 9.885, -4.196], [6.076, 3.757, -4.196], [7.596, 9.885, -4.196], [3.038, 1.848, -3.866], [4.557, 7.976, -3.866], [6.076, 1.848, -3.866], [7.596, 7.976, -3.866], [6.076, 12.213, -3.178], [4.557, 6.085, -3.178], [3.038, 12.213, -3.178], [1.519, 6.085, -3.178], [3.038, 8.141, -2.462], [1.519, 2.013, -2.462], [6.076, 8.141, -2.462], [4.557, 2.013, -2.462], [3.038, 6.251, -1.775], [1.519, 0.123, -1.775], [6.076, 6.251, -1.775], [4.557, 0.123, -1.775], [3.038, 4.341, -1.445], [4.557, 10.469, -1.445], [6.076, 4.341, -1.445], [7.596, 10.469, -1.445], [3.038, 9.476, -1.156], [1.519, 3.348, -1.156], [6.076, 9.476, -1.156], [4.557, 3.348, -1.156], [3.038, 0.476, -0.616], [4.557, 6.604, -0.616], [6.076, 0.476, -0.616], [7.596, 6.604, -0.616], [3.038, 9.008, 0.616], [1.519, 2.88, 0.616], [6.076, 9.008, 0.616], [4.557, 2.88, 0.616], [3.038, 0.008, 1.156], [4.557, 6.136, 1.156], [6.076, 0.008, 1.156], [7.596, 6.136, 1.156], [3.038, 5.143, 1.445], [4.557, 11.271, 1.445], [6.076, 5.143, 1.445], [7.596, 11.271, 1.445], [3.038, 3.233, 1.775], [4.557, 9.361, 1.775], [6.076, 3.233, 1.775], [7.596, 9.361, 1.775], [3.038, 1.343, 2.462], [4.557, 7.471, 2.462], [6.076, 1.343, 2.462], [7.596, 7.471, 2.462], [3.038, 9.527, 3.178], [1.519, 3.399, 3.178], [6.076, 9.527, 3.178], [4.557, 3.399, 3.178], [3.038, 7.636, 3.866], [1.519, 1.509, 3.866], [6.076, 7.636, 3.866], [4.557, 1.509, 3.866], [3.038, 5.727, 4.196], [4.557, 11.855, 4.196], [6.076, 5.727, 4.196], [7.596, 11.855, 4.196], [3.038, 10.861, 4.484], [1.519, 4.734, 4.484], [6.076, 10.861, 4.484], [4.557, 4.734, 4.484], [3.042, 1.863, 5.023], [4.556, 7.985, 5.012], [6.076, 1.84, 5.067], [7.59, 7.974, 5.023], [3.054, 10.465, 6.239], [1.482, 4.222, 6.263], [6.104, 10.444, 6.265], [4.565, 4.217, 6.251], [3.046, 1.374, 6.78], [4.533, 7.528, 6.788], [6.087, 1.369, 6.85], [7.585, 7.536, 6.816], [3.022, 6.468, 7.021], [6.058, 6.516, 7.087], [1.543, 0.414, 7.152], [4.553, 0.42, 7.215], [3.022, 4.601, 7.357], [4.593, 10.7, 7.421], [6.064, 4.623, 7.42], [7.618, 10.687, 7.443], [2.998, 2.744, 8.072], [4.512, 8.864, 8.024], [7.732, 8.87, 8.046], [6.036, 2.697, 8.28], [3.119, 10.993, 8.759], [4.606, 4.75, 8.82], [1.462, 4.8, 8.888], [6.076, 10.848, 8.928], [3.138, 9.016, 9.386], [1.481, 2.99, 9.619], [4.382, 2.857, 9.424], [3.144, 7.101, 9.65], [6.222, 7.221, 9.808], [6.19, 9.142, 10.218], [4.69, 6.217, 9.93], [1.499, 1.1, 9.934], [6.081, 0.033, 10.028], [1.653, 6.219, 10.11], [4.524, 1.035, 10.066], [6.001, 12.245, 10.116], [3.05, 3.293, 10.671], [7.936, 9.595, 10.646], [4.42, 9.107, 10.872], [6.557, 3.378, 11.469], [4.738, 5.809, 11.738], [3.074, 11.731, 11.789], [5.842, 11.61, 11.832], [1.918, 6.01, 11.944], [6.435, 8.47, 12.233], [2.813, 9.871, 12.434], [2.215, 2.79, 12.463], [4.731, 7.689, 12.628], [6.426, 5.1, 12.666], [4.466, 0.068, 12.784], [3.84, 1.897, 12.91], [3.485, 5.152, 13.278], [6.193, 10.05, 13.414], [1.257, 0.111, 13.313], [5.623, 2.571, 13.302], [7.727, 7.505, 13.435], [1.3, 1.998, 14.145], [3.631, 6.911, 14.185], [5.366, 4.434, 14.171], [7.96, 9.35, 14.237], [6.182, 11.866, 14.338], [3.765, 8.778, 15.036], [3.192, 1.506, 14.968], [1.328, 3.862, 15.072], [5.545, 6.31, 15.09], [8.087, 11.164, 15.128], [2.516, 6.306, 15.847], [4.354, 3.861, 15.838], [5.002, 11.222, 15.868], [6.79, 8.748, 15.875], [6.215, 1.408, 15.804], [2.474, 4.498, 16.718], [4.317, 2.036, 16.7], [4.918, 9.399, 16.727], [6.718, 6.938, 16.752], [3.117, 11.862, 16.753], [6.708, 5.136, 17.614], [2.456, 2.68, 17.592], [3.081, 10.034, 17.612], [4.87, 7.595, 17.609], [4.277, 0.253, 17.607], [3.665, 5.144, 18.329], [5.493, 2.688, 18.326], [6.102, 10.046, 18.339], [7.921, 7.593, 18.349], [1.251, 0.246, 18.333], [3.702, 6.944, 19.232], [5.524, 4.494, 19.222], [6.136, 11.849, 19.224], [7.956, 9.39, 19.23], [1.28, 2.045, 19.237], [1.299, 3.843, 20.117], [3.123, 1.382, 20.13], [3.74, 8.739, 20.137], [5.558, 6.289, 20.139], [7.985, 11.199, 20.1], [2.528, 6.293, 20.85], [4.356, 3.841, 20.833], [4.94, 11.19, 20.839], [6.777, 8.772, 20.873], [6.151, 1.404, 20.846], [2.503, 4.473, 21.715], [4.29, 2.021, 21.758], [4.918, 9.411, 21.76], [6.753, 6.951, 21.729], [3.079, 11.831, 21.69], [6.702, 5.144, 22.606], [2.458, 2.675, 22.656], [3.017, 10.039, 22.645], [4.882, 7.586, 22.62], [4.257, 0.167, 22.566]]}}], "notes_on_the_results": {"notes": ["in cell 1 the two interfaces together hold much more O than the semiconductor's formula gives, as the search could add and remove atoms; a real contact with less O to draw on could have another barrier", "at electron barriers under 0.31 eV the Fermi level is inside r²SCAN's own conduction band, whose electrons may hold the barrier up", "a negative interface energy may mean that the two crystals gain by reacting, or may come from where a free chemical potential was put in its range. The barrier is that of the arrangements found, and another search could give a different one", "the search could add or remove atoms at the chemical potentials given, as if from a reservoir, and the interface energy includes what that gained; had the two crystals been their only source, with pure elements left over, the same cells would give 1.33 J/m², or less if those elements reacted in turn", "the valence edge is the highest level on the k-mesh, without spin–orbit coupling, so the gap and the hole barrier may be a little over this method's converged values"]}, "run_times": ["structure search with the learned potential PET-MAD (257 atoms): 1,231 s on 16 vCPUs (AMD EPYC).", "r²SCAN relaxation (257 atoms): 1,654 s on 16 vCPUs (AMD EPYC).", "r²SCAN single point (257 atoms): 1,455 s on 16 vCPUs (AMD EPYC)."]}